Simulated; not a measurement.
{"formula": "LuPO4", "space_group": "I4_1/amd", "property": "the thermal expansion, the Grüneisen parameter, and the volume and bulk modulus when warm", "method": {"name": "quasi-harmonic phonons, starting from the crystal as relaxed in r²SCAN", "program": "The DFT code; the learned potential PET-MAD; the learned potential PET-OMat", "settings": {"functional": "PBEsol", "axes": true}, "run_in": "PBEsol", "by_quantity": ["bulk modulus: PBEsol, Reuss's bound at 300 K, on the crystal relaxed again in that", "Grüneisen parameter: PBEsol, quasi-harmonic to first order, at 300 K, on the crystal relaxed again in that", "heat capacity: PBEsol, quasi-harmonic to first order, at constant pressure, with the electrons' part, if any, at 300 K, on the crystal relaxed again in that", "linear thermal expansion: PBEsol, quasi-harmonic to first order, at 300 K, on the crystal relaxed again in that; a mean over directions", "mean linear thermal expansion: PBEsol, quasi-harmonic to first order, on the crystal relaxed again in that; a mean over directions"], "in_general": "Phonons at a few wavevectors are calculated with the crystal pulled and pushed, after relaxing it in the chosen functional. Grüneisen's relation gives the expansion, at the volume of 0 K. Further anharmonicity and magnetic disorder are left out. For 50 simple crystals at 300 K, PBEsol and r²SCAN were typically 5–10% off measurement, and one time in ten a quarter off (Adachi, 2009; Corruccini and Gniewek, 1961; others). The DFT code gives the forces and stresses. Our own scripts take the compliance and the phonons by finite differences, and sum over the modes. Learned potentials, on structures that they relaxed, usually guide the choice of wavevectors and swelling.", "caveats": ["Learned potentials only chose its wavevectors and screened its stability.", "This first-order formula was chosen here over the full quasi-harmonic one because it matched measured expansions better, and this crystal may have been among those compared."]}, "values": {"mean_linear_thermal_expansion_at_300_K_by_PBEsol_in_10⁻⁶/K": 5.1, "mean_linear_thermal_expansion_from_300_to_1000_K_by_PBEsol_in_10⁻⁶/K": 6.2, "mean_Grüneisen_parameter_at_300_K_by_PBEsol": 0.92, "thermal_pressure_coefficient_at_300_K_by_PBEsol_in_MPa/K": 2.25, "Reuss_bulk_modulus_at_300_K_by_PBEsol_in_GPa": "146.0 (and 152.4 at 0 K without vibrations)", "heat_capacity_at_constant_pressure_at_300_K_by_PBEsol_in_J/(K·mol_of_atoms)": 16.9, "volume_at_300_K_with_vibrations_by_PBEsol_in_Å³_per_atom": "11.52 (and 11.42 without them)", "mean_linear_thermal_expansion_at_300_K_in_the_full_quasi-harmonic_approximation_by_PBEsol_in_10⁻⁶/K": 5.2, "share_of_the_positive_part_of_the_expansion_at_300_K_that_modes_with_a_negative_Grüneisen_parameter_cancel_by_PBEsol_in_%": 3, "thermal_expansion_along_a_at_300_K_by_PBEsol_in_10⁻⁶/K": 4.8, "thermal_expansion_along_b_at_300_K_by_PBEsol_in_10⁻⁶/K": 4.8, "thermal_expansion_along_c_at_300_K_by_PBEsol_in_10⁻⁶/K": 5.6, "lowest_thermal_expansion_in_any_direction_at_300_K_by_PBEsol_in_10⁻⁶/K": 4.8, "highest_thermal_expansion_in_any_direction_at_300_K_by_PBEsol_in_10⁻⁶/K": 5.6}, "structure": {"origin_choice": 2, "cell": {"a": 6.796, "c": 5.955}, "sites": [["Lu", "4a", 0, 0.75, 0.125], ["P", "4b", 0, 0.25, 0.375], ["O", "16h", 0, 0.0733, 0.213]], "relaxed_in": "r²SCAN", "starting_structure": "a measured one from the Crystallography Open Database"}, "notes_on_the_results": {"notes": ["Thermal expansion, quasi-harmonic to first order, in the DFT code with PBEsol, after relaxing the crystal again in that method, to 11.42 Å³ per atom. The phonons are frozen waves at one special wavevector, in a supercell of 48 atoms, with the crystal pulled and pushed by up to 0.8%. As a check, a set that samples the zone more coarsely (one special wavevector, in a supercell of 24 atoms) gives a mean coefficient of 4.6 × 10⁻⁶/K and a mean Grüneisen parameter of 0.84. Along an axis the two sets differ by up to 0.9. Both sets were chosen by the learned potentials PET-MAD and PET-OMat, which give 5.3 and 5.0 × 10⁻⁶/K for the mean coefficient, on structures that the potentials relaxed and DFT didn't.", "At 300 K the mean linear coefficient is 5.1 × 10⁻⁶/K: 4.8 across c and 5.6 along c. The mean coefficient is 2.6 at 100 K, 4.2 at 200 K, 5.6 at 400 K, 6.0 at 500 K, 6.4 at 700 K, 6.7 at 1000 K and 6.8 at 1300 K, and averages 6.2 from 300 to 1000 K. The modes and the stiffness are kept as at 0 K, so a real crystal's coefficient usually rises further when hot.", "At 300 K the coefficient is the mean Grüneisen parameter, 0.92, times the heat capacity, 2.43 J/(K cm³), over three times the bulk modulus, 148.1 GPa by Reuss's bound, all at the volume that zero-point motion gives at 0 K. The first two multiply to the thermal pressure coefficient, by which the pressure rises at fixed volume: 2.25 MPa/K. The full quasi-harmonic approximation, which lets the crystal soften as it swells and here, as a simplification, takes each frequency as a straight line in the strain, gives 5.2 × 10⁻⁶/K, and in insulators tends to overshoot.", "The lowest third of the modes, at 159 cm⁻¹ on average and with 47% of their kinetic energy on Lu, have a Grüneisen parameter of 1.06, and add 2.7 × 10⁻⁶/K to the mean coefficient. For the middle third (375 cm⁻¹, 84% on O) those are 0.89 and 1.8, and for the highest (866 cm⁻¹, 72% on O) 0.58 and 0.5. In the coarser set of wavevectors the parameters differ from these by up to 0.16, and the frequencies by up to 1%. Modes with a negative Grüneisen parameter cancel 3% of what the rest adds. In the coarser set that share is 9%.", "If the cell were held, the thermal pressure would grow by 2.08 across c and 3.08 along c, in MPa/K. The compliances that turn that into strain, at the volume of 0 K, are S₁₁ + S₁₂ = 3.89, S₁₃ = −1.07 and S₃₃ = 3.26 per TPa.", "Zero-point motion changes the static crystal's volume by +0.61%, and warming to 300 K by a further +0.28%, which makes 11.52 Å³ per atom. That takes the bulk modulus from the static crystal's 152.4 GPa to 146.0. The heat capacity at 300 K is 16.8 J/(K·mol of atoms) at constant volume, and 16.9 at constant pressure.", "The calculated modes' frequencies follow, in cm⁻¹ at the volume of 0 K, with each one's Grüneisen parameter under an even pressure in brackets. At q = (1/2, 1/4, 1/4): 85 (1.91), 105 (2.16), 117 (2.12), 126 (1.65), 143 (1.49), 158 (0.97), 166 (−0.84), 179 (0.72), 190 (0.58), 192 (0.91), 215 (0.81), 227 (0.11), 277 (1.13), 282 (1.20), 296 (1.71), 302 (1.60), 316 (1.19), 318 (1.40), 340 (0.26), 368 (0.24), 483 (0.45), 498 (0.24), 505 (0.42), 520 (0.22), 529 (0.25), 542 (0.29), 628 (0.52), 638 (0.53), 954 (0.88), 959 (0.88), 976 (0.86), 987 (0.85), 1004 (0.85), 1019 (0.88), 1047 (0.77), 1112 (0.75). Here q is in the reciprocal axes of the conventional cell.", "In DFT the crystal is stable at the wavevectors that were calculated, near the volume that zero-point motion gives it, and hasn't been tested elsewhere. It is stable throughout the zone in the learned potentials PET-MAD and PET-OMat, on structures that the potentials relaxed and DFT didn't. Left out are defects, melting and other changes of phase, and any anharmonicity beyond the modes' shift with strain."]}, "run_times": {"this_calculation": ["PBEsol single point, 132 runs: from 4 s (12 atoms, 4×4×4 k-mesh) to 42 s (48 atoms, 16 k-points) on 4 vCPUs, summing to 51 min.", "PBEsol relaxation (12 atoms, 4×4×4 k-mesh, 6 steps): 5 s on 4 vCPUs (AMD EPYC).", "The learned potential PET-MAD, relaxation, and quasi-harmonic phonons in supercells (12-atom unit cell): 2.0 min on 4 vCPUs (AMD EPYC).", "The learned potential PET-OMat, relaxation, and quasi-harmonic phonons in supercells (12-atom unit cell): 85 s on 4 vCPUs (AMD EPYC).", "Together these used 3.7 vCPU-hours."]}}